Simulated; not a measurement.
{"formula": "MgCO3·3H2O", "space_group": "P2_1/c", "property": "refractive index and optical absorption", "method": {"name": "r²SCAN+rVV10 by independent particles, moved to HSE06's gap, without excitons, local fields, phonons or spin–orbit coupling", "program": "dft", "known_error": "In our tests on 54 crystals with direct gaps over 1.2 eV, it missed the refractive index measured below the gap by 3% on average, while Abbe numbers were about a quarter too high, and absorption near the edge was often only half the measured."}, "notes": ["Local fields would lower the index and the absorption most for light polarised perpendicular to its chains.", "The onsets share the error of HSE06's gap. In our tests on 19 crystals other than halides to which it gave over 6 eV, HSE06 missed the measured gap, mostly an edge of absorption, by 0.65 eV on average, and was usually too narrow.", "The remaining notes are on the crystal's structure and ground state.", "The gap in r²SCAN+rVV10 is typically 20 to 30% too narrow, by our tests."], "structure": {"cell": {"a": 7.557, "b": 5.342, "c": 13.88, "beta": 121.47}, "sites": [["Mg", "4e", 0.1099, 0.0785, 0.352], ["H", "4e", 0.1791, 0.6309, 0.0818], ["H", "4e", 0.2838, 0.5804, 0.2122], ["H", "4e", 0.3838, 0.1657, 0.2024], ["H", "4e", 0.3663, 0.1188, 0.085], ["H", "4e", 0.4225, 0.5796, 0.8333], ["H", "4e", 0.4913, 0.1693, 0.3992], ["C", "4e", 0.1794, 0.6278, 0.4125], ["O", "4e", 0.0734, 0.6944, 0.3082], ["O", "4e", 0.153, 0.5689, 0.1398], ["O", "4e", 0.2128, 0.1002, 0.9436], ["O", "4e", 0.2528, 0.6907, 0.9849], ["O", "4e", 0.3685, 0.0877, 0.3363], ["O", "4e", 0.4651, 0.148, 0.1667]], "relaxed_in": "r²SCAN+rVV10", "starting_structure": "a measured one from the Crystallography Open Database"}, "values": {"refractive_index_at_long_wavelengths": 1.5, "electronic_permittivity": 2.24, "refractive_index_at_589_nm": 1.51, "refractive_index_at_589_nm_by_polarisation": {"along a": 1.44, "along b": 1.52, "perpendicular to the ab plane": 1.55}, "birefringence_at_long_wavelengths": 0.113, "birefringence_at_589_nm": 0.117, "abbe_number": 79, "onset_of_direct_absorption_at_1_per_μm_eV": 7.95, "onset_above_band_gap_eV": 0.84, "onset_of_direct_absorption_at_10_per_μm_eV": 8.57, "direct_absorption_at_589_nm_per_μm": 0, "efficiency_of_an_ideal_solar_cell_0.5_μm_thick_by_direct_absorption_percent": 0.0}, "measured": ["Measured: refractive index 1.501 (nesquehonite, at 589 nm, single value).", "Measured: refractive index 1.501 (nesquehonite, at 589 nm, anisotropic crystal).", "Measured: refractive index 1.501 (nesquehonite, at 589 nm, single listed value)."], "ground_state": {"method": "r²SCAN+rVV10", "program": "dft", "energy_above_hull_meV_per_atom": 12, "magnetic_order": "none"}, "notes_on_the_results": {"notes": ["Every transition is moved up by 1.41 eV, which makes the least direct gap 7.12 eV, as in HSE06. That is also its band gap, to within 0.02 eV.", "The transition across r²SCAN+rVV10's least direct gap, at Γ, is forbidden or nearly so: its Kane energy 2|p|²/m is under 0.01 eV. The first transition at that point whose mean Kane energy is 1 eV or more lies 1.15 eV higher.", "Direct absorption that is under 1 per μm, but can still matter in a thick piece, begins at the least direct gap of 7.12 eV.", "Some polarisation reaches 1 per μm at 7.84 eV, and at 8.36 eV all of them do, a spread of 0.52 eV. The first polarisation lies along b and the last at 3° from a, 90° apart.", "Up to 14 eV, the mean ε₂, smoothed, has a peak of 4.0 at 9.3 eV."]}, "run_times": {"this_property": ["HSE06 single point with band energies (56 atoms, 18 k-points, bands at 6 k-points): 44 s on 16 vCPUs (AMD EPYC).", "r²SCAN+rVV10 single point with independent-particle optics, 2 runs (56 atoms, 36 k-points): 19 s (1 k-point for the optics, 92 empty bands) and 3.9 min (131 empty bands) on 16 vCPUs (AMD EPYC).", "Together these used 78 vCPU-minutes."]}}